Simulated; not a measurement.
{"formula": "Ta3Ru4Cu", "space_group": "Pmmm", "property": "relaxed structure and formation energy", "method": {"name": "r²SCAN", "program": "dft", "known_error": "On alloys and other crystals with few anions or none in our tests, it missed measured formation enthalpies by 0.05 eV per atom and volumes by 1.5% on average. Its competing phases and elements may have used any of our builds. Put on one zero, their energies agreed within 0.13 meV per atom in nine of ten, but about one magnetic run in fifty ended in another state."}, "notes": ["A learned potential took the relaxation's first steps, and DFT finished it. No distortion of lower symmetry was looked for, except any that an order of spins or orbitals brings, so the crystal may be unstable against one.", "The values with spin–orbit coupling rest on a further run, with no atom moved. All the others leave it out.", "The hull is built from a list of measured and predicted phases of these elements, in the same method. Most of those were relaxed by a learned potential and then loosely by DFT, which in a few left the potential's cell as it was.", "In our tests the cohesive energies of 22 transition metals missed by 0.4 eV per atom on average, and a compound carries its elements' errors in proportion.", "The states at the Fermi level are averaged over about 0.1 eV.", "A label such as Ta1 counts that element's sites, in the structure's order.", "The formation energy is relative to bcc Ta, hcp Ru and fcc Cu.", "Our list of phases has no other structure of this formula, so none was compared."], "values": {"formation_energy_eV_per_atom": -0.355, "energy_above_hull_meV_per_atom": 7, "cohesive_energy_eV_per_atom": 6.97, "band_gap_eV": 0.0, "states_at_fermi_level_per_eV_per_atom": 0.27, "unenhanced_sommerfeld_coefficient_mJ_per_K2_per_mol_of_atoms": 0.64, "density_g_per_cm3": 13.98, "volume_Å3_per_atom": 15.01, "magnetic_order": "none", "formation_energy_with_spin_orbit_eV_per_atom": -0.362, "band_gap_with_spin_orbit_eV": 0.0, "states_at_fermi_level_with_spin_orbit_per_eV_per_atom": 0.27, "dimensions_of_bonding": 3, "is_polar": false, "nearest_neighbours_Å": {"Ta–Ru": 2.55, "Ru–Cu": 2.69}, "neighbours": {"Ta1": "8 Ru (4 at 2.65 and 4 at 2.69 Å) and 6 Ta (4 at 3.18 and 2 at 3.23 Å)", "Ta2": "8 Ru (2 at 2.55, 4 at 2.70 and 2 at 2.84 Å), 2 Cu at 2.92 Å and 4 Ta (2 at 3.18 and 2 at 3.23 Å)", "Ru1": "8 Ta (4 at 2.69 and 4 at 2.84 Å) and 6 Ru (4 at 3.01 and 2 at 3.23 Å)", "Ru2": "4 Ta at 2.55 Å, 4 Cu at 2.69 Å and 4 Ru at 3.08 Å", "Ru3": "6 Ta (2 at 2.65 and 4 at 2.70 Å), 2 Cu at 2.73 Å and 4 Ru (2 at 3.01 and 2 at 3.08 Å)", "Cu": "8 Ru (4 at 2.69 and 4 at 2.73 Å) and 4 Ta at 2.92 Å"}, "shortest_distances_of_other_pairs_Å": {"Cu–Cu": 3.23}, "lowest_mixture_of_other_formulas": [{"formula": "Ta3Ru5", "space_group": "Pbam", "share_of_atoms": 0.5, "formation_energy_eV_per_atom": -0.401, "structure_is_by_analogy": true}, {"formula": "TaRu", "space_group": "P2/m", "share_of_atoms": 0.375, "formation_energy_eV_per_atom": -0.429, "structure_is_from": "our own calculations"}, {"formula": "Cu", "share_of_atoms": 0.125}], "energy_above_that_mixture_meV_per_atom": 7}, "structure": {"cell": {"a": 3.235, "b": 4.307, "c": 8.62}, "sites": [["Ta", "1a", 0, 0, 0], ["Ta", "2r", 0, 0.5, 0.271], ["Ru", "1f", 0.5, 0.5, 0], ["Ru", "1h", 0.5, 0.5, 0.5], ["Ru", "2s", 0.5, 0, 0.2442], ["Cu", "1c", 0, 0, 0.5]], "relaxed_in": "r²SCAN", "before_relaxation": {"source": "a calculated one from the Alexandria database", "space_group": "Pmmm", "cell": {"a": 3.289, "b": 4.318, "c": 8.662}, "sites": [["Ta", "1a", 0, 0, 0], ["Ta", "2r", 0, 0.5, 0.2701], ["Ru", "1f", 0.5, 0.5, 0], ["Ru", "1h", 0.5, 0.5, 0.5], ["Ru", "2s", 0.5, 0, 0.2448], ["Cu", "1c", 0, 0, 0.5]]}}, "notes_on_the_results": {"notes": ["The relaxed crystal is itself among the listed phases, one from Alexandria.", "No lower state came from starting with parallel spins.", "Its electrons could fill whole bands, but these overlap the next by at least 0.92 eV."]}, "run_times": {"relaxation_and_ground_state": ["The learned potential PET-MAD, first guess at the structure, which DFT may not use (8 atoms): 13 s on 4 vCPUs (Intel Xeon).", "r²SCAN single point, 5 runs (8 atoms): from 6 s (252 k-points, light settings) to 19 s (252 k-points, spin-polarised, light settings) on 4 vCPUs, summing to 60 s.", "r²SCAN relaxation (8 atoms, 288 k-points, 6 steps): 25 s on 4 vCPUs (Intel Xeon Platinum 8488C).", "r²SCAN single point with band energies (8 atoms, 378 k-points, bands at 318 k-points): 27 s on 4 vCPUs (Intel Xeon 6975P-C).", "r²SCAN single point with density of states (8 atoms, 216 k-points, 1,728-point k-mesh for the density of states): 21 s on 4 vCPUs (AMD EPYC).", "r²SCAN+SOC single point with density of states (8 atoms, 216 k-points, 1,728-point k-mesh for the density of states): 4 s on one H100 GPU.", "Together these used 9.7 vCPU-minutes and 4 s of an H100."]}}